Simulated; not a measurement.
{"property": "core-level binding energies and their shifts (XPS)", "surface": "bare amorphous Al₂O₃", "species": "ZnEt2 (diethylzinc), adsorbed whole. 1 of its C is bonded to 1 Al of the surface; its Zn is bonded to 1 Al and 1 O of the surface. Within the slab 1 Al–O bond opened and 1 Al–O bond formed.", "structure_from": "r²SCAN+rVV10 in our DFT code relaxed it, after a search with a learned potential. It's the lowest structure found in which the adsorbate stays whole, but the search also met a lower product of a reaction. In that functional it lies at -1.48 eV from the clean slab and the free adsorbate.", "series": ["Core levels after adsorption of ZnEt2 on bare Al₂O₃, changing its form and face", "Core levels after adsorption of ZnEt2 on amorphous Al₂O₃, changing how the surface is ended"], "slab": "The slab was cut from a glass that the learned potential PET-MAD-S 1.6 quenched from the melt, and that r²SCAN+rVV10 relaxed to zero stress. Its lower part is held, and carries three split water molecules. That potential placed the water, and annealed the slab, and r²SCAN+rVV10 then chose among several forms. Here its cell has 36 Al, 57 O, 16 H, Zn and 4 C in all, on 1.11 nm², which makes 0.90 of the added species per nm². This is one patch of 1.1 nm² of one glass, whose sites differ from each other and from other patches'.", "definition": "A binding energy is the energy that takes one electron out of that atom's core shell, with the other electrons relaxed and the nuclei held, as in the main line of an X-ray photoelectron spectrum (XPS). It counts from the clean face's vacuum level, with the substrate's own lines held where they are on the clean face, as spectra are aligned in practice. A measured spectrum counts from the sample's Fermi level, and so lies several eV lower, so it's the distances between the lines here, the substrate's included, that compare with one. A shift is this line less the other, so that a positive one is a higher binding energy. Its initial-state part is the change in the depth of the shell's Kohn–Sham level without a hole, and its final-state part is the rest, which is negative where the hole is better screened. Satellites, multiplets and vibrations are left out.", "method": "Plane-wave PAW DFT in VASP 6.6.1, in r²SCAN, HSE06 and PBEsol, all on that one structure, with a cutoff of 450 eV, real-space projectors, Gaussian smearing of 0.05 eV, the Γ point, and the Coulomb kernel cut off across the vacuum. The PAW files are Al_GW, O, H, Zn and C. Each energy is the difference of two self-consistent total energies, with and without the hole (ΔSCF). The hole is spherical and has no spin, and the rest of the core is frozen. The runs have no spin. The electron leaves the slab. Our own classical correction turns the thin slab, with a hole in every cell, into a thick solid with one hole. It treats the hole as a charge in a layered dielectric (after Komsa and Pasquarello, Phys. Rev. Lett. 110, 095505, 2013), whose permittivity is the slab's own answer to a field in r²SCAN. With a hole the bands' fillings are held, with few or no empty bands, so VASP's warnings of too few bands and of their order are expected. The energy is minimised until a step gains under 3 meV, or for at most 16 steps (twice, if those still gain over 30), in PBEsol from the ground state's orbitals, and then in each other functional from the last one's. That aims at the state which grows out of the ground state, though where the hole pulls an empty level down, electrons can drift into it. Charges are Bader's, from critic2, and count the hole's own. They're only a rough guide to a shift, since a hole makes its atom's basin swell, and the border between two atoms of one element moves easily. So a species' gain of Bader electrons overstates what the hole draws from the slab, most of all where its atom is bonded to the surface. A bond here is a distance within about 0.4 Å of the sum of two covalent radii.", "scale": "The calculation gives only differences, so each functional is made to match one measured line of each element, which no shift depends on: Zn 2p3/2 at 1021.8 eV from the Fermi level in zinc (as given by the X-Ray Data Booklet), with HSE06 made to match r²SCAN on ZnMe2 gas instead; C 1s at 290.84 eV in CH4 gas (as given by Wang and Chong, 2025); Al 2p3/2 at 72.7 eV from the Fermi level in aluminium (as given by Preobrajenski et al., 2021), with HSE06 made to match r²SCAN on AlCl3 gas instead; O 1s at 539.9 eV in H2O gas (as given by Ozaki et al., 2016). ", "known_errors": "Our lab check was on OH, water and small molecules on oxides, half of them on TiO₂. r²SCAN missed 14 measured shifts between two lines of one element in one sample by 0.30 eV on average, or 11% of their mean size (HSE06 by 0.31 eV and PBEsol by 0.29 eV), and by 1.1 at most, and had the right sign in 14 of the 14 of 0.2 eV or more. It missed 4 distances between lines of unlike elements by 0.34 eV on average, or 0.16% (HSE06 by 0.26 eV and PBEsol by 0.53 eV), and by 0.5 at most. That met our own marks. It had no case like this one, with such a species on this sort of substrate, so these values' errors may be larger. The scale of Zn and Al is set in a metallic crystal, and carries over to other materials less well. On such scales r²SCAN's binding energies of gases were off from measurements by -0.1 to +0.1 eV for Sn, -1.2 to -0.3 eV for Ti, -1.1 to -0.3 eV for Cr, +0.3 to +0.4 eV for Fe and +0.2 to +0.9 eV for Co (at most 0.3%), and no other element was tested. A distance between such a line and another element's has that error too, and shifts between like compounds should be surer. On the molecules by which we chose the PAW files, r²SCAN's shifts differed on average from those of all-electron PySCF, whose whole core relaxes, by 0.14 eV for Zn (6%; 3 molecules; 0.29 eV in the final-state part alone), 0.05 eV for C (1%; 10 molecules; 0.03 eV in the final-state part alone), 0.15 eV for Al (6%; 6 molecules; 0.09 eV in the final-state part alone) and 0.03 eV for O (2%; 8 molecules; 0.05 eV in the final-state part alone). In tests on a few insulators and semiconductors, a line moved by 0.03 eV on average and 0.16 at most with the holes twice as far apart, at the same coverage (21 holes, in PBEsol); by 0.03 eV on average and 0.10 at most with a thicker slab (9 holes, in PBEsol); by 0.01 eV on average and 0.08 at most with a finer k-mesh (15 holes, in PBEsol); by 0.03 eV on average and 0.13 at most with a cutoff of 600 eV and exact projectors (9 holes, in r²SCAN). Between our thin slabs of one compound, the distance of the substrate's own lines from each other varies by up to about 0.4 eV (0.7 in SrTiO₃). No shift of a surface species from a free molecule was checked against measurements, and such a one also has the error of the face's vacuum level. The lines are for this coverage, and include the field of the species in the other cells. In three PBEsol tests outside metals, a quarter of the coverage moved a line by 0.14 to 0.37 eV, or 14 to 27% of the species' change to the vacuum level. A line also depends on its structure: bonds 0.02 Å shorter moved one molecule's Hf 4f by 0.22 eV.", "not_calculated": "The lines of 1 further sort of atom in or beside the species.", "substrate": {"about": "Its own lines are of a hole on one atom near the clean slab's middle, which is only 4 Å under its outermost atoms, moved by their initial-state shifts to the mean of that element's atoms there.", "binding_energy_eV": {"Al 2p3/2": {"r²SCAN": 80.01, "HSE06": 79.96, "PBEsol": 79.77}, "O 1s": {"r²SCAN": 536.87, "HSE06": 536.83, "PBEsol": 536.89}}, "standard_deviation_of_those_atoms'_levels_in_r²SCAN_eV": {"Al": 0.31, "O": 0.49}, "electronic_permittivity_in_the_slab's_middle_in_r²SCAN": 2.8, "change_of_the_vacuum_level_from_the_clean_face's_in_r²SCAN_eV": -0.35}, "lines": [{"line": "Zn 2p3/2", "atom": "Zn1", "which_is": "Zn in ZnEt2, bonded to 2 C, and to O and Al of the surface", "atoms_like_it_with_itself": 1, "bond_lengths_ang": {"C": [1.98, 2.16], "surface O": [2.07], "surface Al": [2.74]}, "height_over_the_clean_face's_outermost_heavy_atom_ang": 0.9, "binding_energy_eV": {"r²SCAN": 1027.5, "HSE06": 1027.55, "PBEsol": 1027.38}, "shifts": [{"from": "free ZnEt2's Zn bonded to 2 C", "eV": {"r²SCAN": -0.92, "HSE06": -0.85, "PBEsol": -0.99}, "initial-state_part_in_r²SCAN_eV": -0.18, "final-state_part_in_r²SCAN_eV": -0.74}], "in_r²SCAN": {"bader_charge_without_and_with_the_hole_e": [0.97, 1.51], "species'_gain_of_bader_electrons_with_the_hole": 0.18, "correction_for_the_hole's_images_already_included_eV": 2.94}}, {"line": "C 1s", "atom": "C2", "which_is": "C in ZnEt2, bonded to 2 H, C and Zn, and to Al of the surface", "atoms_like_it_with_itself": 1, "bond_lengths_ang": {"H": [1.1, 1.11], "C": [1.54], "Zn": [2.16], "surface Al": [2.09]}, "height_over_the_clean_face's_outermost_heavy_atom_ang": 1.8, "binding_energy_eV": {"r²SCAN": 289.74, "HSE06": 289.8, "PBEsol": 289.85}, "shifts": [{"from": "free ZnEt2's C bonded to 2 H, C and Zn", "eV": {"r²SCAN": 0.28, "HSE06": 0.34, "PBEsol": 0.23}, "initial-state_part_in_r²SCAN_eV": 1.15, "final-state_part_in_r²SCAN_eV": -0.87}], "in_r²SCAN": {"bader_charge_without_and_with_the_hole_e": [-0.65, -1.32], "species'_gain_of_bader_electrons_with_the_hole": 0.17, "correction_for_the_hole's_images_already_included_eV": 3.04}}, {"line": "C 1s", "atom": "C3", "which_is": "C in ZnEt2, bonded to 2 H, C and Zn", "atoms_like_it_with_itself": 1, "bond_lengths_ang": {"H": [1.1, 1.1], "C": [1.53], "Zn": [1.98]}, "height_over_the_clean_face's_outermost_heavy_atom_ang": 1.6, "binding_energy_eV": {"r²SCAN": 288.95, "HSE06": 288.94, "PBEsol": 289.09}, "shifts": [{"from": "free ZnEt2's C bonded to 2 H, C and Zn", "eV": {"r²SCAN": -0.51, "HSE06": -0.53, "PBEsol": -0.52}, "initial-state_part_in_r²SCAN_eV": 0.43, "final-state_part_in_r²SCAN_eV": -0.94}], "in_r²SCAN": {"bader_charge_without_and_with_the_hole_e": [-0.31, -1.15], "species'_gain_of_bader_electrons_with_the_hole": 0.13, "correction_for_the_hole's_images_already_included_eV": 3.01}}, {"line": "C 1s", "atom": "C4", "which_is": "C in ZnEt2, bonded to 3 H and C", "atoms_like_it_with_itself": 2, "bond_lengths_ang": {"H": [1.09, 1.09, 1.1], "C": [1.53]}, "height_over_the_clean_face's_outermost_heavy_atom_ang": 0.8, "binding_energy_eV": {"r²SCAN": 289.71, "HSE06": 289.71, "PBEsol": 289.71}, "shifts": [{"from": "free ZnEt2's C bonded to 3 H and C", "eV": {"r²SCAN": -0.65, "HSE06": -0.66, "PBEsol": -0.7}, "initial-state_part_in_r²SCAN_eV": 0.45, "final-state_part_in_r²SCAN_eV": -1.1}], "in_r²SCAN": {"bader_charge_without_and_with_the_hole_e": [0.01, -1.08], "species'_gain_of_bader_electrons_with_the_hole": 0.1, "range_of_the_like_atoms'_initial-state_shifts_from_this_one_eV": [0.0, 0.23], "correction_for_the_hole's_images_already_included_eV": 2.92}}, {"line": "Al 2p3/2", "atom": "Al5", "which_is": "surface Al bonded to 3 O, and to C and Zn of the species", "atoms_like_it_with_itself": 1, "bond_lengths_ang": {"O": [1.7, 1.71, 1.84], "species C": [2.09], "species Zn": [2.74]}, "height_over_the_clean_face's_outermost_heavy_atom_ang": 0.0, "binding_energy_eV": {"r²SCAN": 78.76, "HSE06": 78.72, "PBEsol": 78.62}, "shifts": [{"from": "the substrate's own line", "eV": {"r²SCAN": -1.25, "HSE06": -1.24, "PBEsol": -1.15}, "initial-state_part_in_r²SCAN_eV": -1.36, "final-state_part_in_r²SCAN_eV": 0.11}], "in_r²SCAN": {"bader_charge_without_and_with_the_hole_e": [2.45, 2.81], "correction_for_the_hole's_images_already_included_eV": 2.83}}, {"line": "O 1s", "atom": "O6", "which_is": "surface O bonded to 2 Al, and to Zn of the species", "atoms_like_it_with_itself": 1, "bond_lengths_ang": {"Al": [1.71, 1.86], "species Zn": [2.07]}, "height_over_the_clean_face's_outermost_heavy_atom_ang": -0.3, "binding_energy_eV": {"r²SCAN": 536.32, "HSE06": 536.29, "PBEsol": 536.4}, "shifts": [{"from": "the substrate's own line", "eV": {"r²SCAN": -0.55, "HSE06": -0.54, "PBEsol": -0.49}, "initial-state_part_in_r²SCAN_eV": -0.21, "final-state_part_in_r²SCAN_eV": -0.34}], "in_r²SCAN": {"bader_charge_without_and_with_the_hole_e": [-1.57, -0.92], "correction_for_the_hole's_images_already_included_eV": 2.77}}, {"line": "Al 2p3/2", "atom": "Al7", "which_is": "surface Al bonded to 4 O", "atoms_like_it_with_itself": 1, "bond_lengths_ang": {"O": [1.74, 1.77, 1.78, 1.79]}, "height_over_the_clean_face's_outermost_heavy_atom_ang": -2.4, "binding_energy_eV": {"r²SCAN": 80.17, "HSE06": 80.14, "PBEsol": 79.91}, "shifts": [{"from": "the substrate's own line", "eV": {"r²SCAN": 0.15, "HSE06": 0.17, "PBEsol": 0.13}, "initial-state_part_in_r²SCAN_eV": 0.14, "final-state_part_in_r²SCAN_eV": 0.01}], "in_r²SCAN": {"bader_charge_without_and_with_the_hole_e": [2.48, 2.93], "correction_for_the_hole's_images_already_included_eV": 2.62}}, {"line": "Al 2p3/2", "atom": "Al8", "which_is": "surface Al bonded to 5 O", "atoms_like_it_with_itself": 1, "bond_lengths_ang": {"O": [1.8, 1.82, 1.83, 1.85, 2.12]}, "height_over_the_clean_face's_outermost_heavy_atom_ang": -2.4, "binding_energy_eV": {"r²SCAN": 80.51, "HSE06": 80.49, "PBEsol": 80.23}, "shifts": [{"from": "the substrate's own line", "eV": {"r²SCAN": 0.5, "HSE06": 0.52, "PBEsol": 0.46}, "initial-state_part_in_r²SCAN_eV": 0.47, "final-state_part_in_r²SCAN_eV": 0.03}], "in_r²SCAN": {"bader_charge_without_and_with_the_hole_e": [2.5, 2.92], "correction_for_the_hole's_images_already_included_eV": 2.61}}], "agreement_of_the_functionals": {"shifts_whose_sign_they_agree_on": 8, "shifts_whose_sign_they_disagree_on": 0, "their_mean_span": "0.07 eV, or 12% of the shifts' mean size"}, "clean_face's_top_atoms'_binding_energies_in_r²SCAN_eV": ["O bonded to 3 Al, 0.7 Å deep: 536.45", "O bonded to 3 Al, 1.3 Å deep: 537.56", "Al bonded to 4 O, 1.8 Å deep: 80.06", "O bonded to 2 Al, 1.2 Å deep: 535.84", "O bonded to 2 Al, 0.9 Å deep: 536.95", "Al bonded to 5 O, 0.9 Å deep: 79.80", "Al bonded to 5 O, 2.2 Å deep: 80.39", "Al bonded to 3 O, 0.5 Å deep: 79.98"], "structure": {"about": "In Å, with z along the outward normal. The atoms with lines are numbered, and the rest of the species and the slab's nearest atoms follow.", "cell_ang": [[10.363, 0.0, 0.0], [-0.074, 10.699, 0.0], [0.0, 0.0, 24.0]], "atoms": ["Zn1 0.00 0.00 0.00", "C2 0.78 1.77 0.95", "C3 0.50 -1.79 0.68", "C4 1.54 -2.64 -0.06", "Al5 0.24 2.57 -0.91", "O6 -1.71 -0.10 -1.15", "Al7 -0.16 0.50 -3.28", "Al8 0.53 -2.91 -3.28", "H 1.14 -3.05 -0.99", "H 2.44 -2.08 -0.31", "H 1.83 -3.53 0.52", "H 0.88 -1.59 1.69", "H -0.41 -2.37 0.83", "C 2.28 1.53 1.20", "H 2.89 2.11 0.50", "H 2.58 1.82 2.21", "H 2.54 0.48 1.06", "H 0.18 1.33 1.76", "H 0.55 2.84 1.15", "O -1.45 2.56 -0.93", "Al -1.53 -1.50 -2.11", "O 1.33 3.82 -1.34", "O 0.85 1.31 -2.11", "O 0.07 -1.19 -2.84", "O -1.70 1.39 -3.44", "O -0.10 0.44 -5.07", "O 0.92 -4.67 -3.40", "O -0.49 -2.86 -4.78", "O 2.33 -2.75 -3.65", "Al -2.50 1.46 -1.79", "O -1.22 -3.23 -2.11", "O 3.08 -0.36 -2.06", "Al -1.35 1.81 -5.19", "O -4.17 0.42 -2.04", "O 3.69 2.48 -2.07", "O 0.19 3.07 -4.46", "Al 2.64 -4.55 -4.25", "O -2.73 -1.45 -3.50", "Al 2.54 1.17 -2.52", "O 2.54 1.39 -4.31", "Al 0.33 -3.65 -6.23", "Al 3.53 -1.62 -3.11", "Al -2.32 -4.28 -2.91"]}, "run_times": ["the ground state of a slab in VASP, in PBEsol and then r²SCAN and then HSE06, with its answer to a field (114 atoms): 664 s on 16 vCPUs (AMD EPYC).", "a core hole of a slab in VASP, in PBEsol and then r²SCAN and then HSE06, 8 runs (114 atoms): 319 to 579 s each on 16 vCPUs (AMD EPYC)."]}